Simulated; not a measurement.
{"formula": "CaB3O4(OH)3·H2O", "space_group": "P2_1", "property": "band gap", "method": {"name": "HSE06, without phonons or spin–orbit coupling, but for the values that name the coupling", "program": "dft"}, "notes": ["HSE06's band edges were sought on its k-mesh, at points where the ground state's bands lie at or near their edges, and where its own levels pointed to a narrower gap. So a place that symmetry doesn't fix is usually taken from those bands, and is only rough.", "Coordinates of k are in the reciprocal axes of the conventional cell."], "values": {"band_gap_eV": 7.57, "gap_type": "indirect", "valence_top_at": "near k = (0.38, 0.05, 0.17)", "conduction_bottom_at": "Γ", "least_direct_gap_eV": 7.6, "least_direct_gap_at": "Γ", "band_gap_with_spin_orbit_eV": 7.57}, "structure": {"cell": {"a": 6.063, "b": 11.203, "c": 8.726, "beta": 110.3}, "sites": [["Ca", "2a", 0.2389, -0.0004, 0.3852], ["Ca", "2a", 0.2359, 0.0806, 0.8842], ["H", "2a", 0.1782, 0.6833, 0.0615], ["H", "2a", 0.1549, 0.3652, 0.6372], ["H", "2a", 0.2016, 0.2645, 0.3279], ["H", "2a", 0.1945, 0.8147, 0.8208], ["H", "2a", 0.2663, 0.7565, 0.3174], ["H", "2a", 0.3637, 0.2061, 0.1687], ["H", "2a", 0.3627, 0.869, 0.6682], ["H", "2a", 0.4691, 0.2844, 0.7806], ["H", "2a", 0.4772, 0.8095, 0.0396], ["H", "2a", 0.472, 0.2634, 0.5512], ["B", "2a", 0.0009, 0.7353, 0.5279], ["B", "2a", -0.0018, 0.3382, 0.029], ["B", "2a", 0.1828, 0.5704, 0.4184], ["B", "2a", 0.185, 0.4962, 0.9149], ["B", "2a", 0.3365, 0.6162, 0.712], ["B", "2a", 0.3361, 0.4565, 0.2113], ["O", "2a", 0.0134, 0.1369, 0.5907], ["O", "2a", 0.0127, 0.9323, 0.0937], ["O", "2a", 0.0277, 0.7193, 0.0464], ["O", "2a", 0.01, 0.3527, 0.5473], ["O", "2a", 0.2059, 0.2133, 0.4209], ["O", "2a", 0.1826, 0.5311, 0.2708], ["O", "2a", 0.183, 0.5397, 0.7687], ["O", "2a", 0.1988, 0.8657, 0.9138], ["O", "2a", 0.227, 0.3409, 0.162], ["O", "2a", 0.224, 0.7317, 0.6636], ["O", "2a", 0.3573, 0.5186, 0.0623], ["O", "2a", 0.3616, 0.5562, 0.5635], ["O", "2a", 0.4052, 0.806, 0.3594], ["O", "2a", 0.4008, 0.2729, 0.8666], ["O", "2a", 0.4286, 0.9492, 0.6683], ["O", "2a", 0.4285, 0.1255, 0.1677]], "relaxed_in": "r²SCAN", "starting_structure": "a measured one from the Crystallography Open Database"}, "ground_state": {"method": "r²SCAN", "program": "dft", "energy_above_hull_meV_per_atom": 1, "band_gap_eV": 6.34, "magnetic_order": "none"}, "notes_on_the_results": {"notes": ["Spin–orbit coupling doesn't change the gap in r²SCAN on this structure, and so is taken not to change HSE06's."], "on_the_method": {"known_error": "In our tests on 19 crystals other than halides to which it gave over 6 eV, HSE06 missed the measured gap, mostly an edge of absorption, by 0.65 eV on average, and was usually too narrow."}}, "run_times": {"this_property": ["HSE06 single point with band energies (68 atoms, 12 k-points, bands at 8 k-points): 1.8 min on 16 vCPUs (Intel Xeon).", "r²SCAN+SOC single point with band energies (68 atoms, 20 k-points, with a search for the band edges over many further k-points): 5.0 min on 16 vCPUs (Intel Xeon).", "Together these used 1.8 vCPU-hours.", "Of these, the runs added for a study of the band edges with spin–orbit coupling (methods run: r²SCAN+SOC) used 80 vCPU-minutes.", "A calculation may also rest on runs that weren't added for it."]}}